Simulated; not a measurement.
{"formula": "GdRuB2", "space_group": "Pnma", "property": "plasma frequency and Fermi velocity", "method": {"name": "r²SCAN", "program": "The DFT code and BoltzTraP2 26.3.1", "known_error": "In our tests on 28 metals, its plasma frequencies missed the measured ones by 13% in the median and were mostly too high, most of all in the magnets Fe and FeSn, at 1.7 and 2.6 times the measured."}, "notes": ["BoltzTraP2 interpolated the bands from 1188 irreducible k-points. The sums over the Fermi surface are at 300 K, without spin–orbit coupling. The plasma frequency is Drude's, unscreened. All electrons are taken to have one mean free path λ, which isn't calculated. Correlations that make electrons heavier are left out.", "These are the figures of the magnetic order that is given, and can change much with that order.", "The remaining notes are on the crystal's structure and ground state.", "r²SCAN can give a metal moments that are too large, or that the real one lacks, and can choose the wrong order."], "structure": {"cell": {"a": 5.913, "b": 5.338, "c": 6.404}, "sites": [["Gd", "4c", 0.0089, 0.25, 0.1607], ["Ru", "4c", 0.1852, 0.25, 0.6857], ["B", "8d", 0.126, 0.5856, 0.4606]], "relaxed_in": "r²SCAN", "starting_structure": "a calculated one from the Open Quantum Materials Database"}, "values": {"plasma_frequency_eV": 2.59, "rms_fermi_velocity_1e5_m_per_s": 2.4, "resistivity_times_mean_free_path_1e-16_ohm_m2": 19.1, "lowest_plasma_frequency_eV": 1.98, "highest_plasma_frequency_eV": 3.1, "resistivity_times_mean_free_path_along_best_axis_1e-16_ohm_m2": 13.3, "resistivity_times_mean_free_path_along_worst_axis_1e-16_ohm_m2": 31.0, "spin_polarisation_of_current_percent": -3}, "ground_state": {"method": "r²SCAN", "program": "dft", "energy_above_hull_meV_per_atom": 11, "magnetic_order": "ferromagnetic"}, "notes_on_the_results": {"notes": ["The plasma frequency is 3.10 eV along a, 2.58 along b and 1.98 along c, with a root mean square of 2.59.", "The resistivity times λ is 13.3 × 10⁻¹⁶ Ω m² along a, 20.3 along b and 31.0 along c, with a harmonic mean of 19.1.", "The mean plasma frequency is 1.80 eV for the majority spin and 1.87 eV for the minority spin, which add in squares. In these sums the two spins have 0.34 and 0.23 states per eV and atom, with root-mean-square velocities of 2.16 and 2.72 × 10⁵ m/s. With one relaxation time, the current's spin polarisation is 3%, in favour of the minority spin."]}, "run_times": {"this_property": ["r²SCAN single point with band energies, 11 runs (16 atoms, 448 k-points, spin-polarised): from 37 s (bands at 75 k-points) to 62 s (bands at 320 k-points) on 16 vCPUs (AMD EPYC), summing to 8.3 min.", "BoltzTraP2, band interpolation and Boltzmann transport, 4 runs (16 atoms): from 4 s (10 bands, 75 irreducible k-points) to 15 s (11 bands, 1,188 irreducible k-points) on 4 vCPUs (AMD EPYC), summing to 31 s.", "Together these used 2.2 vCPU-hours."]}}